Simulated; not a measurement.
{"formula": "Ag2GeS3", "space_group": "Cmc2_1", "property": "the gap and the moments in a hybrid functional", "method": {"name": "a hybrid functional, starting from the crystal as relaxed in r²SCAN", "program": "dft", "settings": {"hybrid": "B3LYP"}, "run_in": "B3LYP", "as_run": ["The DFT code calculated the crystal as relaxed in r²SCAN, with no atom moved, in B3LYP, which has 20% exact exchange at every range, with parameters fitted to molecules."], "in_general": "Bands and any moments are made self-consistent in the hybrid from the ground state's magnetic order, with atoms held and without spin–orbit coupling. The less a crystal screens, the more exact exchange it needs. In our tests against 125 nonmagnetic solids' measured gaps, HSE06 was mostly nearer where PBE0 gave under 5 eV, which averaged 0.5 too wide. PBE0 was nearer above. Beyond 6.5 eV both fell short. The DFT code gives the levels and the moments, and our own scripts find the band edges among them."}, "notes": ["The DFT code calculated the crystal as relaxed in r²SCAN, with no atom moved, in B3LYP, which has 20% exact exchange at every range, with parameters fitted to molecules."], "values": {"band_gap_by_B3LYP_in_eV": 1.89}, "structure": {"cell": {"a": 11.814, "b": 7.04, "c": 6.451}, "sites": [["Ag", "8b", 0.1549, 0.1475, 0], ["Ge", "4a", 0, 0.3407, 0.4713], ["S", "4a", 0, 0.3592, 0.8348], ["S", "8b", 0.1565, 0.1956, 0.3889]], "relaxed_in": "r²SCAN", "starting_structure": "a calculated one from the Materials Project"}, "notes_on_the_results": {"notes": ["Band gap (B3LYP): 1.89 eV, indirect, from a point near k = (1, 0.22, 0) to Γ. The least direct gap is 2.04 eV, at Γ. r²SCAN's own gap is 0.94 eV, and its least direct gap is 1.13 eV. Here k is in the reciprocal axes of the conventional cell."]}, "run_times": {"this_calculation": ["B3LYP single point (12 atoms, 64 k-points): 29 s on 16 vCPUs (Intel Xeon).", "B3LYP single point with band energies (12 atoms, 64 k-points, bands at 1 k-point): 60 s on 16 vCPUs (Intel Xeon).", "Together these used 24 vCPU-minutes."]}}